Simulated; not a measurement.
{"formula": "BaGeOF4", "space_group": "Pbcm", "property": "point defect", "of": {"defect": "Ba vacancy"}, "method": {"name": "DD-RSH-CAM supercell at one k-point, with the atoms held where r²SCAN left them after a search in PBEsol, and corrected for its size", "program": "VASP 6.6.1, with our DFT code for the band gap and the permittivities, and pydefect 0.10.1 for the correction"}, "notes": ["Charges from +2 to −2 were calculated, in a supercell of 112 atoms whose images lie 10.7 Å apart. There, at one mean-value k-point, away from Γ, VASP relaxed 41 defect structures with PBEsol, and then, with r²SCAN, the best at each charge that the defect held. A relaxation stops, often at its first step in the second functional, once it is predicted to gain under 4 meV more in the first or 8 meV in the second, and that gain is counted. One that runs out of steps may have up to 50 meV left. The size correction (after Kumagai and Oba) uses a static permittivity of 8.7 to 11.4 by axis.", "Each charge's spin was chosen at a k-point that splits degenerate levels, and in PBEsol unless another came close there, so a higher one may be the true one. Only the nearest neighbours are listed, so longer bonds may be left out.", "In our tests on nine oxides of Zn, Cd or main-group metals, DD-RSH-CAM's gap was always wider than the measured one, by 0.7 eV on average. So this gap may be too wide, and levels may lie nearer one edge or both than is given.", "The remaining notes are on the crystal's structure and ground state.", "The gap of a halide in r²SCAN is typically 25 to 35% too narrow, by our tests."], "caution": "Some of these results are doubtful; see the notes after them.", "structure": {"cell": {"a": 5.304, "b": 13.34, "c": 5.34}, "sites": [["Ba", "4d", 0.2362, 0.1008, 0.25], ["Ge", "4d", 0.1994, 0.8234, 0.25], ["O", "4c", 0.941, 0.25, 0], ["F", "4d", 0.0809, 0.4093, 0.25], ["F", "4d", 0.4902, 0.2689, 0.25], ["F", "8e", 0.321, 0.5837, 0.517]], "relaxed_in": "r²SCAN", "starting_structure": "a guess, made by putting other elements into another crystal's structure, and relaxing or resizing it with learned potentials"}, "values": {"host_band_gap_eV": 9.3, "stable_charges": [2, -1, -2], "transition_levels": [{"charges": "+2/-1", "above_valence_band_eV": 2.91, "below_conduction_band_eV": 6.39}, {"charges": "-1/-2", "above_valence_band_eV": 3.65, "below_conduction_band_eV": 5.65}]}, "ground_state": {"method": "r²SCAN", "program": "our DFT code", "energy_above_hull_meV_per_atom": 0, "magnetic_order": "none"}, "notes_on_the_results": {"notes": ["VASP then ran DD-RSH-CAM on six of the defect's structures and on the perfect cell, with the atoms held. Those are the states that were stable in r²SCAN or might become so, and the hybrid hasn't tested any other charge. The valence-band top is the perfect cell's highest level, moved by r²SCAN's step from its k-point to the true top, and the gap of 9.3 eV is DD-RSH-CAM's by our DFT code. DD-RSH-CAM's share of exact exchange falls from 100% at short range to 39% at long range, which is the inverse of the crystal's electronic permittivity, and is half way between at 0.3 Å.", "As the Fermi level rises through the gap, the defect's charge goes from +2 to −1, then −2. (+2/−1) lies 2.91 eV above the valence-band top and 6.39 eV below the conduction-band bottom. It takes more than one electron at once (negative U), and there the charge +1 lies 0.97 eV higher and 0 lies 0.84 eV higher. (−1/−2) lies 3.65 eV above the valence-band top and 5.65 eV below the conduction-band bottom.", "Counting from the valence-band top, the study from r²SCAN's energies, in HSE06's gap of 6.3 eV, has (+2/−1) unsettled at 0.56 eV; (−1/−2) at 2.35 eV. That puts (−1/−2) 3.93 eV below HSE06's conduction-band bottom. That study's energy at a charge of −1 isn't plain r²SCAN's, whose self-interaction tends to spread a carrier. The trapped hole's energy is taken from its orbital, as calculated in the same structure without that carrier. Not all of that study's levels are settled.", "At a charge of −2, its 8 nearest F (at first 2.62 to 3.06 Å away) move about 0.1 Å outwards, and its 2 nearest O (at first 2.86 Å away) move about 0.1 Å outwards. At a charge of −1, with one unpaired electron and 87% of the atoms' spin on one O, its 8 nearest F (at first 2.62 to 3.06 Å away) move about 0.1 Å outwards, and its 2 nearest O (at first 2.86 Å away) move about 0.1 Å outwards. At a charge of +2, with two unpaired electrons and 99% of the atoms' spin on two O, one O atom nearby moves 2.8 Å, into the empty site, and then has 1 O at 1.22 Å, while one other O atom moves 2.5 Å towards the site.", "At a charge of +2, DD-RSH-CAM leaves a force of 3.7 eV/Å, net of any in the perfect cell, on an atom, so that state might gain up to some tenths of an eV by relaxing. With self-interaction taken out, the study in r²SCAN traps a hole 2.35 eV from the valence-band top, at a charge of −1. Methods can differ by half an eV or more on such a carrier, even on one structure.", "At a charge of +2 and 0 at least one starting structure didn't settle, or rearranged the whole cell, and is left out. At a charge of 0 or above, the vacancy's holes can bond the anions around it in many ways. So further starting structures brought those anions together, or moved one towards the empty site. The most promising new structures, if any, were also relaxed in r²SCAN, and count where it finds them clearly lower. A still lower one isn't ruled out."], "on_the_method": {"known_error": "This sort of defect wasn't checked systematically, but donors' levels deeper than 0.1 eV were 0.4 eV from measured ones on average, and anion vacancies' 0.2 eV."}}, "run_times": {"this_property": ["Our DFT code, r²SCAN DFPT permittivity and Born charges with their ground state (28 atoms, 36 k-points, further k-points of its own for the field's response): 30 s on 16 vCPUs (AMD EPYC).", "Our DFT code, RPA@r²SCAN dielectric matrix at one q-point with its ground state (28 atoms, 2 k-points, 1,576 empty bands, 150 eV screening cutoff): 86 s on 16 vCPUs (Intel Xeon).", "Our DFT code, DD-RSH-CAM single point (28 atoms, 18 k-points): 1.8 min on 16 vCPUs (AMD EPYC).", "Our DFT code, DD-RSH-CAM's screened stand-in single point with band energies (28 atoms, 18 k-points, bands at 2 k-points): 1.9 min on 16 vCPUs (AMD EPYC).", "Our DFT code, r²SCAN single point (28 atoms, 36 k-points): 16 s on 4 vCPUs (AMD EPYC).", "Our DFT code, HSE06 single point with band energies (28 atoms, 18 k-points, bands at 2 k-points): 96 s on 16 vCPUs (Intel Xeon).", "Our DFT code, r²SCAN single point with band energies (28 atoms, 64 k-points, bands at 4 k-points): 31 s on 4 vCPUs (AMD EPYC).", "Our DFT code, r²SCAN DFPT Γ-point phonons, permittivity and Born charges with their ground state (28 atoms, 36 k-points, further k-points of its own for the field's response): 82 s on 16 vCPUs (Intel Xeon).", "pydefect, finite-size charge corrections, 38 runs: 2 to 4 s each on 4 vCPUs, summing to 90 s.", "Its runs, timed or not, include those on the perfect crystal, and the semilocal search for the defect's structures."]}}